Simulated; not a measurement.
{"formula": "Cs4IO5", "space_group": "I4", "property": "refractive index and optical absorption", "method": {"name": "r²SCAN+rVV10 by independent particles, moved to HSE06's gap, without excitons, local fields, phonons or spin–orbit coupling", "program": "dft", "known_error": "We have no test on magnets, and in our tests on 54 other crystals with direct gaps over 1.2 eV, it missed the refractive index measured below the gap by 3% on average."}, "notes": ["In a magnet one shift for all transitions is crude, and those within an ion's own shell, which colour many such crystals, are missing. If p, d or f levels of I form a band edge, spin–orbit coupling mixes them, which can brighten a weak or forbidden transition, though not one that parity forbids, and can shrink the spread between polarisations.", "The onsets share the error of HSE06's gap. We have no test on such magnets, and in our tests on 44 magnetic insulators of 3d metals HSE06 missed the measured gap by 0.7 eV on average.", "The remaining notes are on the crystal's structure and ground state.", "r²SCAN+rVV10 can choose the wrong magnetic order, or give one to a crystal that really has none."], "caution": "The crystal's structure or ground state is in some doubt; see the notes after the results.", "structure": {"cell": {"a": 8.748, "c": 5.988}, "sites": [["Cs", "8c", 0.0892, 0.2996, 0], ["I", "2a", 0, 0, 0.4877], ["O", "2a", 0, 0, 0.1804], ["O", "8c", 0.0748, 0.2101, 0.5066]], "relaxed_in": "r²SCAN+rVV10", "starting_structure": "a calculated one from the Alexandria database"}, "values": {"refractive_index_at_long_wavelengths": 1.83, "electronic_permittivity": 3.34, "refractive_index_at_589_nm": 1.87, "refractive_index_at_589_nm_by_polarisation": {"across c": 1.92, "along c": 1.78}, "birefringence_at_long_wavelengths": 0.115, "birefringence_at_589_nm": 0.142, "abbe_number": null, "onset_of_direct_absorption_at_1_per_μm_eV": 3.01, "onset_above_band_gap_eV": 1.45, "onset_of_direct_absorption_at_10_per_μm_eV": 3.56, "direct_absorption_at_589_nm_per_μm": 0, "efficiency_of_an_ideal_solar_cell_0.5_μm_thick_by_direct_absorption_percent": 1.8}, "ground_state": {"method": "r²SCAN+rVV10", "program": "dft", "energy_above_hull_meV_per_atom": 67, "magnetic_order": "ferromagnetic", "kind_of_order_is_decided_in_this_method": false}, "notes_on_the_results": {"notes": ["Every transition is moved up by 1.10 eV, which makes the least direct gap 2.76 eV, as in HSE06. The band gap in HSE06 is 1.57 eV, and without a phonon or the flip of a spin nothing is absorbed between the two.", "The transition across r²SCAN+rVV10's least direct gap, at Γ, is forbidden or nearly so: its Kane energy 2|p|²/m is under 0.01 eV. No transition at that point up to 3.0 eV higher has a mean Kane energy of 1 eV.", "Some polarisation reaches 1 per μm at 2.99 eV, and each has done so by 4.11 eV. But they don't all reach it at once until 4.39 eV. By axis, it is first reached at 2.99 eV across c and 4.10 eV along c.", "Up to 10 eV, the mean ε₂, smoothed by 0.1 eV, has peaks of 1.2 at 3.6 eV, 0.42 at 4.3 eV, 1.4 at 5.1 eV and 4.8 at 8.0 eV.", "The mean index rises by 0.0423 from 656 to 486 nm, for an Abbe number of 20.7, which doesn't count, since with the flip of a spin the crystal could absorb some of that light across its band gap.", "Sunlight (AM1.5G) offers 26.7 mA/cm² above the band gap of 1.57 eV, of which a film 500 nm thick on a mirror, with no reflection at its front, absorbs 1.6 by direct transitions. With only the radiative loss of a perfect absorber with that gap, a film's efficiency would be 1.8%.", "The remaining notes are on the crystal's structure and ground state.", "The magnetic order is undecided, since the lowest states are too close to rank with confidence.", "The gap depends on the order: in r²SCAN+rVV10 and on the same k-points, another state, with opposed spins and no net moment, has a gap that is 0.22 eV wider.", "Where a spin is spread over several atoms, as here, the gap in r²SCAN+rVV10 was typically about half of HSE06's in our tests."]}, "run_times": {"this_property": ["HSE06 single point with band energies (10 atoms, 45 k-points, bands at 5 k-points, spin-polarised): 63 s on 16 vCPUs (Intel Xeon).", "r²SCAN+rVV10 single point with independent-particle optics (10 atoms, 256 k-points, 128-point k-mesh for the optics, 85 bands, k·p interpolation between the k-points, spin-polarised): 39 s on 16 vCPUs (Intel Xeon).", "r²SCAN+rVV10 single point with independent-particle optics (10 atoms, 256 k-points, 1 k-point for the optics, 18 empty bands, spin-polarised): 79 s on 16 vCPUs (Intel Xeon).", "Together these used 48 vCPU-minutes."]}}